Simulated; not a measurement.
{"formula": "Sr2YbMoO6", "space_group": "P2_1/c", "property": "band gap and magnetic moments under pressure", "method": {"name": "r²SCAN+U (U = 2.7 eV on Mo), from cells of slightly less and more volume with the shape and atoms relaxed, at 0 K", "program": "dft", "known_error": "In our tests of r²SCAN on nine mostly stiff crystals without moments, the gap's dE/d ln V was on average 1.0 eV from the measured one and its dE/dP 7 meV per GPa, though a soft crystal's error per GPa can be many times that, and those tests say nothing of a magnet's slopes."}, "notes": ["The values leave out spin–orbit coupling.", "The remaining notes are on the crystal's structure and ground state.", "r²SCAN binds trivalent Yb too weakly, by about 0.6 eV for each Yb atom beyond its usual error, and divalent YbCl₂ by 0.4, in our tests against measurement. It also puts Yb's filled 4f levels too high, which narrows the gap of a compound of divalent Yb or closes it.", "Beside the open 4f shell of trivalent Ce, Eu or Yb, the gap in r²SCAN+U usually opens at the 4f levels, and was 4 to 8 times too narrow in our tests on five oxides.", "r²SCAN+U can choose the wrong magnetic order, or give one to a crystal that really has none."], "caution": "Some of these results are doubtful; see the notes after them.", "values": {"gap_slope_with_pressure_meV_per_GPa": null, "gap_slope_with_log_volume_eV": null, "least_direct_gap_slope_with_log_volume_eV": null, "log_moment_slope_with_log_volume": null, "hydrostatic_bulk_modulus_GPa": null}, "structure": {"cell": {"a": 5.761, "b": 5.788, "c": 9.974, "beta": 124.74}, "sites": [["Sr", "4e", 0.2569, 0.0343, 0.752], ["Yb", "2a", 0, 0, 0], ["Mo", "2d", 0.5, 0, 0.5], ["O", "4e", 0.1894, 0.0174, 0.2632], ["O", "4e", 0.2681, 0.694, 0.0354], ["O", "4e", 0.3421, 0.2229, 0.0401]], "relaxed_in": "r²SCAN+U (U = 2.7 eV on Mo)", "starting_structure": "a calculated one from the Open Quantum Materials Database"}, "ground_state": {"method": "r²SCAN+U", "program": "dft", "energy_above_hull_meV_per_atom": 0, "band_gap_eV": 0.24, "magnetic_order": "ferrimagnetic"}, "notes_on_the_results": {"notes": ["Under pressure the energy jumps in a strained cell, as it does where the electrons end in another state, so no slope is given.", "Its elastic constants didn't settle whether the structure is mechanically stable, and these results are for it with its symmetry kept.", "The remaining notes are on the crystal's structure and ground state.", "A further run with spin–orbit coupling ended with markedly other moments than the ground state's, which may or may not be the coupling's doing."]}, "run_times": {"this_property": ["r²SCAN+U relaxation in a fixed cell, 2 runs (20 atoms, 150 k-points, spin-polarised): 5.0 min (3 steps) and 9.8 min (9 steps) on 16 vCPUs (AMD EPYC).", "r²SCAN+U relaxation in a fixed cell, 2 runs (20 atoms, 150 k-points, spin-polarised, 7 steps): 16 to 22 min each on 32 vCPUs (AMD EPYC).", "r²SCAN+U relaxation in a fixed cell, with its SCF unconverged, 2 runs (20 atoms, 150 k-points, spin-polarised): 3.1 to 4.2 min each on 16 vCPUs (AMD EPYC).", "Together these used 26 vCPU-hours."]}}